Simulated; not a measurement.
{"formula": "Ba2Zn3In", "space_group": "Fmmm", "property": "Bader charges", "method": {"name": "r²SCAN, with Bader's analysis of the density", "program": "our DFT code", "known_error": "In our tests on over 100 crystals, our DFT code's and VASP's mean charges of an element differed by 0.01 e in the median, and by about 0.3 e at most, in perchlorates, where our DFT code's match a calculation with all the electrons."}, "notes": ["A Bader charge is not an oxidation state: in a salt it's usually smaller, and in an alloy it also counts how the atoms share the space.", "Our own script averages the atoms' charges, and gives any maximum of the density on a bond between two like atoms of a non-metal or metalloid to those atoms.", "Electrons between the atoms, as in an electride, count as an atom's unless the density has a maximum there."], "caution": "The crystal's structure or ground state is in some doubt; see the notes after the results.", "values": {"mean_charges_e": {"Ba": 1.21, "Zn": -0.52, "In": -0.86}, "mean_basin_volumes_Å3": {"Ba": 30.4, "Zn": 28.0, "In": 37.7}}, "structure": {"cell": {"a": 9.399, "b": 9.414, "c": 16.498}, "sites": [["Ba", "8f", 0.25, 0.25, 0.25], ["Ba", "8g", 0.2349, 0, 0], ["Zn", "8i", 0, 0, 0.1648], ["Zn", "16m", 0, 0.2486, 0.0809], ["In", "8i", 0, 0, 0.337]], "relaxed_in": "r²SCAN", "starting_structure": "a guess, made by putting other elements into a known structure and scaling its cell"}, "ground_state": {"method": "r²SCAN", "program": "our DFT code", "energy_above_hull_meV_per_atom": 72, "magnetic_order": "none"}, "notes_on_the_results": {"notes": ["The remaining notes are on the crystal's structure and ground state.", "The crystal's relaxation moved far from the starting structure.", "Another structure of this formula, one from Alexandria in space group Cm, lies 9 meV per atom below the crystal."]}, "run_times": {"this_property": ["Our DFT code, r²SCAN single point with Bader charges (12 atoms, 243 k-points): 14 s on 16 vCPUs (AMD EPYC)."]}}